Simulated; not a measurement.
{"formula": "SrSiO3", "space_group": "P-1", "property": "point defect", "of": {"defect": "C on O's site", "site": ["O", "2i", 0.4403, 0.6866, 0.8612]}, "method": {"name": "HSE06 supercell at one k-point, with the atoms held where r²SCAN left them after a search in PBEsol, and corrected for its size", "program": "VASP 6.6.1, with our DFT code for the band gap and the permittivities, and pydefect 0.10.1 for the correction", "known_error": "Only two deep acceptors' levels were checked, which were 0.06 and 0.13 eV deeper than measured."}, "notes": ["The remaining notes are on the crystal's structure and ground state.", "A real form can lie above another if it is made at high pressure or temperature. DFT can also misrank two forms, as r²SCAN puts rutile above anatase, and hcp Co above bcc.", "The gap in r²SCAN is typically 20 to 30% too narrow, by our tests."], "caution": "Some of these results are doubtful; see the notes after them.", "structure": {"cell": {"a": 6.944, "b": 6.957, "c": 9.705, "alpha": 69.54, "beta": 83.24, "gamma": 75.49}, "sites": [["Sr", "2i", 0.0789, 0.4124, 0.3373], ["Sr", "2i", 0.2402, 0.251, 0.9976], ["Sr", "2i", 0.4127, 0.7704, 0.349], ["Si", "2i", 0.0445, 0.0179, 0.7044], ["Si", "2i", 0.2691, 0.7698, 0.9786], ["Si", "2i", 0.3849, 0.6636, 0.7071], ["O", "2i", 0.0318, 0.7413, 0.3943], ["O", "2i", 0.1335, 0.6034, 0.0554], ["O", "2i", 0.1363, 0.1009, 0.2611], ["O", "2i", 0.1373, 0.9937, 0.862], ["O", "2i", 0.2342, 0.8939, 0.622], ["O", "2i", 0.2731, 0.4756, 0.7377], ["O", "2i", 0.3822, 0.8371, 0.0824], ["O", "2i", 0.4254, 0.3718, 0.4004], ["O", "2i", 0.4403, 0.6866, 0.8612]], "relaxed_in": "r²SCAN", "starting_structure": "a calculated one from the Materials Project"}, "values": {"host_band_gap_eV": 6.19, "stable_charges": null, "transition_levels": [{"charges": "+4/+3", "above_valence_band_eV": 0.49, "below_conduction_band_eV": 5.7}, {"charges": "+3/+2", "above_valence_band_eV": 0.7, "below_conduction_band_eV": 5.49}, {"charges": "+2/+1", "above_valence_band_eV": 1.26, "below_conduction_band_eV": 4.93}, {"charges": "+1/-1", "above_valence_band_eV": null, "below_conduction_band_eV": null}, {"charges": "-1/-2", "above_valence_band_eV": 3.65, "below_conduction_band_eV": 2.54}]}, "ground_state": {"method": "r²SCAN", "program": "our DFT code", "energy_above_hull_meV_per_atom": 16, "magnetic_order": "none"}, "notes_on_the_results": {"notes": ["Charges from +4 to −2 were calculated, in a supercell of 90 atoms whose images lie 11.0 Å apart. There, at one mean-value k-point, away from Γ, VASP relaxed 25 defect structures with PBEsol, and then, with r²SCAN, the best at each charge that the defect held. A relaxation stops, often at its first step in the second functional, once it is predicted to gain under 4 meV more in the first or 8 meV in the second, and that gain is counted. One that runs out of steps may have up to 50 meV left. The size correction (after Kumagai and Oba) uses a static permittivity of 7.7 to 8.3 by axis. Of three sites it is on the one that is lowest at a charge of −2, by 1.90 and 2.24 eV in PBEsol. Its other charges were started only there, and on another site its levels may differ. Of the nine sites that O has, only three were calculated.", "VASP then ran HSE06 on seven of the defect's structures and on the perfect cell, with the atoms held. Those are the states that were stable in r²SCAN or might become so, and the hybrid hasn't tested any other charge. The valence-band top is the perfect cell's highest level, moved by r²SCAN's step from its k-point to the true top, and the gap of 6.2 eV is HSE06's by our DFT code.", "The study in r²SCAN has these doubts. The closed shell at a charge of 0 came out unstable beside a stable open one, from whose structure it wasn't started. So a lower form or spin of it may have been missed, and its energy and levels aren't settled. That charge may be the lowest in mid-gap, so the energy there isn't settled. The hybrid ran only on its structures, so a level beside a charge of 0 isn't settled here either.", "As the Fermi level rises through the gap, the defect's charge seems to go from +4 to +3, then +2, then +1, then −1, then −2. (+4/+3) lies 0.49 eV above the valence-band top and 5.70 eV below the conduction-band bottom. (+3/+2) lies 0.70 eV above the valence-band top and 5.49 eV below the conduction-band bottom. (+2/+1) lies 1.26 eV above the valence-band top and 4.93 eV below the conduction-band bottom. (+1/−1) isn't settled, and came out 3.21 eV above the valence-band top and 2.98 eV below the conduction-band bottom. It takes more than one electron at once, but there the charge 0 lies 0.04 eV higher, so near that a negative U isn't shown. (−1/−2) lies 3.65 eV above the valence-band top and 2.54 eV below the conduction-band bottom.", "Counting from the valence-band top, the study from r²SCAN's energies, in the same gap, has (+4/+3) at 0.41 eV; (+3/+2) at 0.74 eV; (+2/+1) at 1.24 eV; (+1/−1) at 3.08 eV; (−1/−2) at 3.72 eV. Not all of that study's levels are settled.", "At a charge of −2, it has 3 Si at 1.79 to 1.84 Å, where O had 2 Si at 1.66 to 1.69 Å, and lies 0.4 Å off the site, and one Si atom has moved 1.0 Å towards the defect's site. At a charge of −1, with one unpaired electron and 64% of the atoms' spin on one C, it has 3 Si at 1.83 to 1.88 Å, where O had 2 Si at 1.66 to 1.69 Å, and lies 0.4 Å off the site, and one Si atom has moved 1.0 Å towards the defect's site. At a charge of +1, with one unpaired electron and 69% of the atoms' spin on one C, it has 1 O at 1.45 Å, where O had 2 Si at 1.66 to 1.69 Å (of which 2 Si are now 1.87 to 1.90 Å away), and lies 0.5 Å off the site, and one O atom has moved 1.3 Å towards the defect's site. At a charge of +2, it has 1 O at 1.34 Å, where O had 2 Si at 1.66 to 1.69 Å (of which 2 Si are now 1.89 to 1.94 Å away), and lies 0.4 Å off the site, and one O atom has moved 1.5 Å towards the defect's site. At a charge of +3, with one unpaired electron and 69% of the atoms' spin on one C, it has 1 O at 1.26 Å, where O had 2 Si at 1.66 to 1.69 Å (of which 2 Si are now 1.90 to 3.55 Å away), and lies 1.0 Å off the site, and one O atom has moved 1.1 Å towards the defect's site.", "At a charge of +3, HSE06 leaves a force of 1.5 eV/Å, net of any in the perfect cell, on an atom, so that state might gain up to some tenths of an eV by relaxing.", "No charge more positive than +4 was calculated, though it may reach one, so a level may be missing. Only the nearest neighbours are listed, so longer bonds may be left out.", "The charge +3 is stable by only 0.10 eV, which is within this method's error, so it may not be stable at all. In the study in r²SCAN, the last hole at a charge of +4 and +3 is bound hardly more deeply, if at all, than one that traps itself in the perfect crystal, which gains 0.95 eV with its self-interaction avoided. So it may belong or pass to the host, and those charges may not be stable. HSE06 often makes so wide a gap too narrow, by a few tenths of an eV or, in the widest, by over 2 eV, so levels may lie further from one edge or both than is given, and one just inside the true gap may be missed.", "The remaining notes are on the crystal's structure and ground state.", "The crystal lies 16 meV per atom above another structure of this formula, a measured one (COD 2006166) in space group C2/c."]}, "run_times": {"this_property": ["Our DFT code, r²SCAN single point (30 atoms, 24 k-points): 8 s on 16 vCPUs (AMD EPYC).", "Our DFT code, HSE06 single point with band energies (30 atoms, 18 k-points, bands at 3 k-points): 2.3 min on 16 vCPUs (AMD EPYC).", "Our DFT code, r²SCAN single point with band energies (30 atoms, 60 k-points, bands at 4 k-points): 12 s on 16 vCPUs (AMD EPYC).", "Our DFT code, r²SCAN DFPT Γ-point phonons, permittivity and Born charges with their ground state (30 atoms, 24 k-points, further k-points of its own for the field's response): 94 s on 16 vCPUs (AMD EPYC).", "pydefect, finite-size charge corrections, 33 runs: 2 to 4 s each on 4 vCPUs, summing to 85 s.", "Its runs, timed or not, include those on the perfect crystal, and the semilocal search for the defect's structures."]}}